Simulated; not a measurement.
{"molecule": "CoI(CO)3", "what": "The cross section and rate for the ionisation of tricarbonyliodocobalt by electrons, with its polarisability, in the gas", "formula": "C3CoIO3", "ligands": {"CO": "carbonyl"}, "about": "Each species is calculated as one molecule in vacuum, in its lowest form found. Molecules are chosen to fill series, and some have never been made.", "series": ["The ions of MI(CO)3, in the gas", "The ions of Co(CO)3X, in the gas", "The ions of CoI(CO)ₙ, in the gas"], "method": {"structure": "The lowest form found of the neutral, a triplet, from starts that the learned potential OrbMol-v2 proposed. It was relaxed in ωB97X-D3(BJ), in PySCF.", "cross_section": "The binary-encounter-Bethe (BEB) model of Kim and Rudd (Phys. Rev. A 50, 3954), a formula with no fitted constant, on the binding and kinetic energies of Hartree–Fock orbitals from PySCF 2.15.1. Those are in def2-TZVP. The level with the largest share (87%) of the orbital that ωB97X-D3(BJ)'s ion lacks is moved to ωB97M-V's vertical ionisation energy, as is any that lies above that, and the others keep Hartree–Fock's energies, which are often too deep. The rates depend strongly on those levels, so they're rougher than the peak. It's the total over all the ions that a collision gives, but leaves out excitation followed by autoionisation. Orbitals of like energies are listed together. Atoms beyond Ne have that basis uncontracted, and SBKJC core potentials, after Huo and Kim (Chem. Phys. Lett. 319, 576). Ionisation from those cores is left out.", "on_G₀W₀'s_levels": "The same sum, on ωB97X-D3(BJ)'s orbitals in that basis, with their binding energies from PySCF's G₀W₀ (density-fitted, by analytic continuation), and with no level moved. Each estimates a band of the photoelectron spectrum, without spin–orbit coupling, though beyond about 20 eV a real band often breaks up into satellites. Levels that DFT puts deeper than 40 eV only keep DFT's energies, and are marked so. A level's make-up is Löwdin's, in the free atoms' orbitals. Each spin has levels of its own, which only roughly stand for the ion's multiplets.", "dipole_and_polarisability": "ωB97M-V without its VV10 term, in PySCF, with all electrons in x2c-TZVPPall and diffuse functions. The polarisability is the electronic part alone, from the dipole in small static fields."}, "checks_against_measurements": ["On 1 measured peak cross section of a transition metal's compound, BEB on Hartree–Fock's levels is off by 0.30 Å² (2.0%), but that is too few to judge. BEB on G₀W₀'s levels is off by 9.7%.", "The rates, and the cross sections away from the peak, aren't checked.", "On 23 measured first photoelectron bands of transition metals' compounds (mostly closed shells), G₀W₀ is off by a mean of 0.25 eV (2.6%) and at most 0.7 eV, which passes the limit of 5% that was set beforehand. Their deeper levels aren't checked.", "On 16 measured polarisabilities (of hydrides, halides, three metallocenes and OsO4), ωB97M-V is off by a mean of 0.31 Å³ (3.6%), which passes the limit of 6% that was set beforehand, as do its trends. It had no case like this one, so this counts as unchecked."], "doubts": ["Some of these results are doubtful; see the notes after them."], "vertical_ionisation_energy_eV": {"ωB97M-V": 8.32, "PBE0-D3(BJ)": 8.45, "r²SCAN-D4": 8.5, "B2GP-PLYP-D3(BJ)": 8.44, "CCSD(T)": 8.39}, "Hartree–Fock_orbitals_[binding_eV,kinetic_eV,electrons]": [[7.6, 68.3, 1, "moved to the ionisation energy"], [9.3, 16.8, 4, "moved to the ionisation energy"], [10.3, 21.6, 1], [10.7, 20.6, 1], [14.4, 185.7, 2], [15.3, 111.8, 2], [17.3, 157.1, 2], [17.7, 104.8, 1], [17.9, 52.2, 3], [18.2, 57.0, 3], [18.8, 55.3, 4], [18.8, 101.3, 2], [18.9, 112.6, 1], [19.0, 54.1, 1], [19.9, 46.1, 1], [19.9, 85.8, 1], [20.8, 150.5, 2], [22.9, 23.0, 1], [22.9, 71.4, 2], [22.9, 80.4, 2], [23.0, 50.5, 1], [23.4, 31.7, 1], [23.5, 52.0, 1], [42.3, 78.4, 6], [77.6, 113.5, 3], [86.9, 116.3, 3], [121.5, 60.0, 1], [129.3, 60.9, 1], [310.4, 436.1, 6], [563.2, 794.4, 6]], "BEB_cross_section_Å²": {"10 eV": 1.1, "12 eV": 2.57, "15 eV": 4.46, "20 eV": 6.98, "30 eV": 11.2, "50 eV": 14.8, "70 eV": 15.7, "100 eV": 15.4, "200 eV": 12.7, "500 eV": 7.9, "1000 eV": 4.92}, "its_peak": {"eV": 76, "Å²": 15.7}, "BEB_rate_coefficient_for_Maxwellian_electrons_m³_per_s": {"kT = 2 eV": {"value": 1.2e-15, "with_the_methods'_highest_and_lowest_ionisation_energies": [1.1e-15, 1.2e-15]}, "kT = 3 eV": {"value": 6.7e-15, "with_the_methods'_highest_and_lowest_ionisation_energies": [6.2e-15, 6.7e-15]}, "kT = 5 eV": {"value": 3.1e-14, "with_the_methods'_highest_and_lowest_ionisation_energies": [2.9e-14, 3.1e-14]}, "kT = 10 eV": {"value": 1.3e-13, "with_the_methods'_highest_and_lowest_ionisation_energies": [1.2e-13, 1.3e-13]}}, "on_G₀W₀'s_levels": {"G₀W₀_levels_[binding_eV,kinetic_eV,electrons,make-up]": [[8.6, 35.4, 2, "90% I 5p"], [8.8, 24.7, 2, "90% I 5p"], [8.8, 68.9, 1, "51% I 5p, 24% Co 3d"], [9.3, 44.7, 1, "69% I 5p"], [9.4, 169.1, 2, "83% Co 3d"], [10.2, 116.7, 1, "58% Co 3d, 35% I 5p"], [10.4, 160.7, 2, "63% Co 3d"], [11.0, 185.9, 2, "85% Co 3d"], [11.2, 161.0, 1, "76% Co 3d"], [15.6, 57.0, 2, "40% C 2s, 28% C 2p"], [15.9, 90.3, 2, "31% Co 3d, 24% C 2s"], [17.1, 55.5, 12, "66% O 2p, 29% C 2p"], [17.3, 49.3, 2, "36% O 2p, 29% C 2p"], [20.0, 12.9, 2, "88% I 5s"], [20.0, 72.8, 4, "57% O 2p, 20% O 2s"], [20.2, 61.7, 2, "40% O 2p, 24% C 2s"], [36.2, 79.7, 6, "57% O 2s"], [68.2, 113.8, 3, "99% Co 3p", "DFT's"], [71.2, 115.1, 3, "99% Co 3p", "DFT's"], [106.3, 59.9, 1, "97% Co 3s", "DFT's"], [109.1, 60.4, 1, "97% Co 3s", "DFT's"], [283.9, 435.4, 6, "99% C 1s", "DFT's"], [526.5, 793.7, 6, "100% O 1s", "DFT's"]], "BEB_cross_section_Å²": {"10 eV": 0.617, "12 eV": 1.86, "15 eV": 3.58, "20 eV": 6.44, "30 eV": 11.5, "50 eV": 16.0, "70 eV": 17.3, "100 eV": 17.3, "200 eV": 14.7, "500 eV": 9.21, "1000 eV": 5.77}, "its_peak": {"eV": 84, "Å²": 17.4}}, "in_ωB97M-V": {"dipole_moment_D": 4.43, "mean_polarisability_Å³": 16.5}, "atoms_in_ωB97X-D3(BJ)_Å": "Co 0.000 0.000 0.000; I 0.466 -2.297 -0.742; C -1.835 0.437 0.352; O -2.930 0.630 0.542; C 0.503 1.412 -1.200; O 0.823 2.193 -1.947; C 0.841 0.574 1.627; O 1.365 0.850 2.587", "notes_on_the_results": {"doubts": ["The methods disagree on the spin of CoI(CO)3: the singlet is lower in B2GP-PLYP-D3(BJ), by up to 0.24 eV. The relaxed CoI(CO)3 is taken as the triplet in every method.", "In ωB97M-V, CoI(CO)3⁺ at the neutral's structure is a mixture of spins (⟨S²⟩ is 1.57, against 0.75 for a pure doublet), and no energy is corrected for that."]}, "run_times": ["ωB97X-D3(BJ) relaxations of a neutral species, with its vibrations, and its single points in four functionals and with spin–orbit coupling, and its ions at that structure, its Hartree–Fock orbitals and its dipole in small fields, in PySCF (8 atoms): 2,772 s on 8 vCPUs (AMD EPYC).", "ωB97X-D3(BJ) single points of a neutral and its cation, with the neutral's Hartree–Fock orbitals and G0W0 levels, in PySCF (8 atoms): 286 s on 8 vCPUs (AMD EPYC)."]}